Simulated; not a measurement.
{"formula": "Ca2Ni3CuGe4", "space_group": "P-4m2", "property": "plasma frequency and Fermi velocity", "method": {"name": "r²SCAN", "program": "The DFT code and BoltzTraP2 26.3.1", "known_error": "In our tests on 28 metals, its plasma frequencies missed the measured ones by 13% in the median and were mostly too high, most of all in the magnets Fe and FeSn, at 1.7 and 2.6 times the measured."}, "notes": ["BoltzTraP2 interpolated the bands from 312 irreducible k-points. The sums over the Fermi surface are at 300 K, without spin–orbit coupling. The plasma frequency is Drude's, unscreened. All electrons are taken to have one mean free path λ, which isn't calculated. Correlations that make electrons heavier are left out."], "values": {"plasma_frequency_eV": 5.04, "rms_fermi_velocity_1e5_m_per_s": 5.84, "resistivity_times_mean_free_path_1e-16_ohm_m2": 11.9, "lowest_plasma_frequency_eV": 4.06, "highest_plasma_frequency_eV": 5.46, "resistivity_times_mean_free_path_along_best_axis_1e-16_ohm_m2": 9.67, "resistivity_times_mean_free_path_along_worst_axis_1e-16_ohm_m2": 21.9}, "structure": {"cell": {"a": 4.107, "c": 9.694}, "sites": [["Ca", "2g", 0, 0.5, 0.2497], ["Ni", "1a", 0, 0, 0], ["Ni", "2g", 0, 0.5, 0.6246], ["Cu", "1b", 0.5, 0.5, 0], ["Ge", "1c", 0.5, 0.5, 0.5], ["Ge", "1d", 0, 0, 0.5], ["Ge", "2g", 0, 0.5, 0.8693]], "relaxed_in": "r²SCAN", "starting_structure": "a calculated one from the Alexandria database"}, "ground_state": {"method": "r²SCAN", "program": "dft", "energy_above_hull_meV_per_atom": 29, "magnetic_order": "none"}, "notes_on_the_results": {"notes": ["The plasma frequency is 5.46 eV in the ab plane and 4.06 along c, with a root mean square of 5.04. On their own k-mesh, these sums have 0.46 states per eV and atom at the Fermi level.", "The resistivity times λ is 9.67 × 10⁻¹⁶ Ω m² in the ab plane and 21.9 along c, with a harmonic mean of 11.9."]}, "run_times": {"this_property": ["r²SCAN single point with band energies (10 atoms, 256 k-points, bands at 56 k-points): 27 s on 4 vCPUs (AMD EPYC).", "r²SCAN single point with band energies, 4 runs (10 atoms, 256 k-points): from 16 s (bands at 135 k-points) to 28 s (bands at 320 k-points) on 16 vCPUs (AMD EPYC), summing to 97 s.", "BoltzTraP2, band interpolation and Boltzmann transport, 3 runs (10 atoms, 7 bands): from 5 s (56 irreducible k-points) to 7 s (312 irreducible k-points) on 4 vCPUs (AMD EPYC), summing to 19 s.", "Together these used 29 vCPU-minutes."]}}